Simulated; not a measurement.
{"formula": "NdPt2", "space_group": "Fd-3m", "property": "relaxed structure and ground state", "method": {"name": "BLYP", "program": "our DFT code", "in_general": "The crystal is relaxed with density functional theory in our DFT code, a plane-wave PAW code, using BLYP, a GGA functional, with spin. DFT starts from a learned potential's guess (PET-MAD or PET-OMat) where that lies near the starting structure, and from the starting structure too where the guess goes far. A few collinear magnetic orders are tried wherever a moment survives, and the relaxation keeps the starting symmetry unless such an order lowers it. All this is at 0 K, for perfectly ordered crystals, without zero-point energy, spin–orbit coupling, a Hubbard U or long-range dispersion forces.", "caveats": ["Holding 4f in the core can leave false steps in formation energy against La and Lu, which keep it in the valence. We haven't measured them in BLYP. A frozen 4f shell overstates the lanthanides' contraction. In our r²SCAN tests against measured cells, insulators' volumes were typically 2% too large with Pr or Nd and 1 to 2% too small with Dy to Tm, against 0.5% too large with Y, La or Lu.", "Our PAW files hold the 4f electrons of Nd in the core, as those of a trivalent ion, so its 4f moments and levels are left out unless a method treats that shell by name."]}, "notes": ["Nd is calculated as trivalent, with its 4f electrons held in the core, so their moment and levels are left out. Its PAW file is pslibrary's, regenerated by Quantum ESPRESSO 7.5's atomic code with an added f projector that was set by agreement with VASP.", "Holding 4f in the core can leave false steps in formation energy against La and Lu, which keep it in the valence. We haven't measured them in BLYP. A frozen 4f shell overstates the lanthanides' contraction. In our r²SCAN tests against measured cells, insulators' volumes were typically 2% too large with Pr or Nd and 1 to 2% too small with Dy to Tm, against 0.5% too large with Y, La or Lu."], "structure": {"origin_choice": 2, "cell": {"a": 7.953}, "sites": [["Nd", "8a", 0.125, 0.125, 0.125], ["Pt", "16d", 0.5, 0.5, 0.5]], "relaxed_in": "BLYP", "starting_structure": "a measured one from the Crystallography Open Database", "before_relaxation": {"space_group": "Fd-3m", "origin_choice": 2, "cell": {"a": 7.694}, "sites": [["Nd", "8a", 0.125, 0.125, 0.125], ["Pt", "16d", 0.5, 0.5, 0.5]]}}, "values": {"volume_Å3_per_atom": 20.96, "density_g_per_cm3": 14.11, "formation_energy_eV_per_atom": -1.085, "band_gap_eV": 0.0, "magnetic_order_without_4f_moments": "none"}, "measured": ["Measured at an unlisted temperature: a = 7.694 Å (Compton and Matthias, Acta Crystallographica 12, 651, 1959; COD 2310887). The relaxed volume is 10.4% larger."], "notes_on_the_results": {"notes": ["Relaxed NdPt₂: space group Fd-3m, 6 atoms in the primitive cell, 20.96 Å³ per atom, 14.11 g/cm³", "Neighbours: Nd has 12 Pt at 3.30 Å and 4 Nd at 3.44 Å. Pt has 6 Pt at 2.81 Å and 6 Nd at 3.30 Å [icosahedron].", "Formation energy: −1.085 eV per atom, from double hcp Nd (space group P6_3/mmc) and fcc Pt (space group Fm-3m).", "Magnetism: no moments. No lower state came from starting with parallel spins. Nd's 4f moment is left out, since its 4f electrons are held in the core.", "Band gap (BLYP): none, so it is a metal. The density of states at the Fermi level, averaged over about 0.1 eV, is 0.35 per eV per atom."]}, "run_times": {"this_calculation": ["The learned potential PET-OMat, first guess at the structure, which DFT may not use (6 atoms): 8 s on 4 vCPUs (Intel Xeon).", "Our DFT code, BLYP single point, 5 runs (6 atoms): from 3 s (5×5×5 k-mesh, spin-polarised) to 5 s (7×7×7 k-mesh, spin-polarised, light settings) on 4 vCPUs (AMD EPYC), summing to 18 s.", "Our DFT code, BLYP relaxation (6 atoms, 7×7×7 k-mesh, 6 steps): 10 s on 4 vCPUs (AMD EPYC).", "Our DFT code, BLYP single point with band energies (6 atoms, 7×7×7 k-mesh, bands at 72 k-points): 6 s on 4 vCPUs (AMD EPYC).", "Together these used 2.8 vCPU-minutes."]}}